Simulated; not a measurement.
{"material": "amorphous Hf₈₇Si₁₃ oxynitride with 31% N", "nominal_atomic_percent": {"Hf": 31.85, "N": 19.65, "O": 43.74, "Si": 4.76}, "how_its_cells_were_made": "The learned potential PET-MAD-S 1.6 cooled 6 melts of about 102 atoms (starting temperature 4100 to 4400 K) at 90 to 98 K/ps, with its pressure corrected to DFT's, to 45% of their starting temperature, and then to 300 K in a few ps. VASP, in r²SCAN+rVV10 without spin, then relaxed each glass's atoms and volume at 0 K. Springs kept the hot anions from pairing. So fast a quench leaves more disorder than a real glass has, and the composition may really crystallise or unmix.", "cell": "Number 6 of 6. One cell's values scatter about the glass's.", "atoms_in_the_cell": {"Hf": 32, "N": 20, "O": 44, "Si": 5}, "structure": {"method": "A learned potential's quench, last relaxed in r²SCAN+rVV10 by our DFT code.", "cubic_cell_side_angstrom": 10.785, "positions_angstrom": {"Hf": [[9.28, 6.68, 9.29], [1.88, 6.15, 6.01], [9.46, 1.44, 9.51], [6.22, 10.37, 7.9], [10.2, 4.29, 1.38], [7.65, 1.9, 1.95], [3.77, 7.93, 8.01], [6.88, 4.26, 4.55], [9.64, 9.97, 2.92], [10.63, 0.99, 6.35], [2.27, 2.97, 6.03], [7.41, 0.59, 5.02], [5.86, 2.74, 7.72], [6.23, 7.21, 9.94], [4.61, 1.46, 0.26], [9.26, 8.71, 6.02], [2.08, 9.81, 2.44], [0.81, 3.91, 9.16], [2.52, 0.65, 8.74], [3.91, 0.27, 5.52], [5.92, 8.28, 5.66], [7.03, 4.15, 10.36], [7.69, 9.79, 0.11], [1.54, 1.87, 0.85], [0.69, 8.94, 8.52], [8.9, 3.62, 7.22], [9.39, 6.2, 4.3], [5.87, 9.5, 2.56], [2.79, 6.16, 0.48], [3.9, 9.22, 0.04], [3.13, 3.76, 3.09], [10.74, 7.44, 1.23]], "N": [[7.72, 2.81, 8.82], [7.67, 10.75, 2.94], [6.78, 8.14, 1.23], [6.62, 4.36, 6.62], [5.7, 7.34, 3.49], [4.55, 9.47, 6.79], [3.45, 5.71, 2.34], [2.81, 0.2, 0.62], [5.77, 7.25, 7.52], [10.62, 2.81, 10.68], [1.13, 3.28, 2.44], [5.88, 1.16, 6.49], [5.73, 10.7, 0.86], [7.41, 5.72, 8.89], [4.13, 7.19, 10.07], [10.49, 2.42, 7.88], [2.2, 0.98, 6.76], [0.49, 0.61, 2.46], [7.41, 9.59, 6.32], [2.7, 9.42, 9.09]], "O": [[2.23, 2.36, 9.71], [1.99, 7.96, 0.95], [9.79, 7.82, 7.72], [0.47, 8.66, 2.87], [6.12, 2.69, 0.77], [3.95, 9.03, 2.1], [1.43, 4.46, 7.15], [9.25, 6.08, 0.46], [0.1, 7.79, 10.01], [9.45, 2.6, 2.9], [2.71, 10.27, 4.2], [3.43, 2.72, 1.38], [9.98, 4.96, 8.44], [10.78, 9.85, 6.81], [10.5, 5.92, 2.71], [0.88, 5.39, 0.32], [0.39, 0.14, 9.25], [8.31, 3.68, 1.01], [7.95, 10.77, 9.03], [3.82, 3.33, 7.4], [3.57, 2.29, 4.6], [8.66, 0.83, 0.55], [8.91, 8.18, 4.04], [8.67, 1.84, 6.13], [2.16, 4.56, 4.72], [9.38, 9.02, 1.12], [7.63, 5.66, 3.08], [6.85, 2.43, 3.85], [5.54, 10.14, 4.47], [4.97, 4.82, 4.13], [0.05, 6.82, 5.48], [6.25, 5.74, 0.81], [2.67, 4.83, 9.55], [7.98, 8.21, 9.65], [5.15, 4.2, 9.25], [1.84, 7.69, 7.36], [7.72, 6.76, 5.99], [3.62, 5.87, 7.4], [4.71, 1.11, 9.02], [9.51, 10.62, 4.89], [0.55, 2.17, 4.86], [5.61, 9.23, 9.54], [3.46, 6.99, 4.91], [8.9, 4.46, 5.22]], "Si": [[3.8, 4.64, 8.41], [6.85, 5.99, 7.26], [6.67, 6.69, 2.14], [4.31, 6.33, 3.68], [0.19, 2.12, 3.25]]}}, "density": {"method": "The volume that VASP's r²SCAN+rVV10 gave after the learned potential's quench.", "known_error": "It was 4% from the measured density (root mean square) in 45 oxide glasses and dense films.", "g_per_cm3": 9.05}, "thermal_conductivity": {"method": "Calculated by the harmonic theory of Allen and Feldman, in r²SCAN+rVV10 without spin, by our plane-wave PAW DFT code. That relaxed the cell's atoms again at its volume, to 0.003 eV/Å, and found its force constants by perturbation theory, at 500 eV and Γ. They were interpolated to 4×4×4 wavevectors, with the long-ranged forces of the Born charges. A mode's diffusivity sums its couplings to the others by the heat flux, and we gave that sum's delta function a Gaussian's standard deviation of 1.2 meV, which is four spacings of the lower half of the modes. The modes have Bose–Einstein statistics, and the structure is frozen at every temperature. Anharmonicity, the long free paths of sound waves, any electrons' heat and a film's interfaces are left out.", "known_error": "It usually reads low, and it failed its check on films. For about 55 bulk oxide glasses at room temperature, it gave a median 0.8 of the measured value, and 0.65 to 1.1 for eight in ten. About a quarter of those were measured as diffusivities, which we multiplied by our own heat capacities. For 19 oxide and nitride films the median was 0.8 too, but that range was 0.5 to 1.6, and it predicted the changes between one laboratory's films no better than assuming none. In–Zn and In–Ga–Zn oxides read 0.45 to 0.75, and no oxide of Hf or Zr could be checked. Other temperatures are nearly unchecked, and the cold values can be much lower still, as Si₃N₄'s was at 100 K.", "at_300_k_w_per_m_k": 0.78, "along_x_y_and_z_at_300_k_w_per_m_k": [0.766, 0.786, 0.787], "by_temperature_w_per_m_k": {"100 K": 0.38, "150 K": 0.52, "200 K": 0.631, "250 K": 0.716, "300 K": 0.78, "400 K": 0.862, "500 K": 0.91, "600 K": 0.939}}, "dielectric_response": {"method": "Perturbation theory in r²SCAN+rVV10 by our DFT code, on a shifted 2×2×2 mesh, with the ions' part from the harmonic modes at Γ. One soft mode can dominate that part in a cell.", "known_error": "These weren't themselves checked against measurements. In 356 oxide cells both constants were a median 2% above those of a method in VASP, whose static constant erred by about 25% against measured oxides. That one was 1.6 to 1.8 times too high for five of nine films with much La or Zr, and only 0.4 to 0.6 of the four highest measured constants, those of Nb₂O₅, SrTa₂O₆, LaLuO₃ and a bismuth borate.", "electronic_dielectric_constant": 5.06, "static_dielectric_constant": 21.4, "mean_born_charges_e": {"Hf": 4.94, "N": -3.1, "O": -2.58, "Si": 3.53}}, "run_times": ["r²SCAN+rVV10 relaxation, perturbation theory with a field and Allen–Feldman sums in our DFT code (101 atoms): 814 s on 16 vCPUs (AMD EPYC)."]}